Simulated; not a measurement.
{"step": "SiBrI* → SiBr* + I*", "face": "Mo₃Si(110)", "about": "Part of a network of reactions for the thermal atomic layer deposition of Mo3Si on itself. The slab was cut from the crystal at rev-vdW-DF2's lattice (a = 4.891 Å), and is 6.7 Å thick, with its lowest 44% of atoms held and Si outermost. In rev-vdW-DF2 it had the lowest surface energy of 15 endings of 5 low-index faces that aren't polar, each in its smallest cell, at chemical potentials midway between those of the film's equilibria with its two neighbouring solids. In rev-vdW-DF2's tests of this slab with Cl, CO and an adatom, a finer k-mesh than the energies' moved an energy of adsorption by up to 0.008 eV (0.5%), a wider cell (where the site was the same) by 0.005 eV (0.3%), and more held layers by 0.05 eV (3.1%), where the percentages are of those energies' mean size.", "method": "Plane-wave PAW DFT in our DFT code. rev-vdW-DF2 made the structures and vibrations, from starts that learned potentials proposed, and r²SCAN+rVV10, optB88-vdW and RPBE are single points on those structures. optB88-vdW is close kin to rev-vdW-DF2, so their agreement shows little, and RPBE has no dispersion, so it binds large fragments too weakly. A star marks what is adsorbed. Each fragment is alone in its cell on a clean face, where a film that grows is crowded and rough. Energies are electronic, with no zero-point energy unless they say so. The slab is Mo48Si24, with its lowest 32 atoms held, in a cell of 1.35 nm² by 22.5 Å, with a dipole correction. Its k-mesh is 2×2 shifted for structures and 3×3 shifted for energies, which are extrapolated from a Gaussian smearing of 0.2 eV. Each energy had a search for lower electronic states. rev-vdW-DF2's also tested for a magnet, and the other methods have spin only where it found one. Wavenumbers are with the slab held still, so by the reduced mass the stretch of a bond to one of its atoms is too low, by up to about half where that atom is much the lighter. Reactants and products are each at their lowest found, and apart, from runs that aren't among those timed here. Atoms count as bonded within 1.22 times the sum of their covalent radii plus 0.1 Å, and hollows of different stacking aren't told apart.", "search": "The learned potential PET-MAD began 18 scans and 40 guesses with the bonds half made, and refined the lowest, which it also tried at 24 other places. Another learned potential climbed from 32 copies of the lowest tops. DFT tried 4 of the lowest paths, and a lower one may exist. Moves between sites and conformers are taken to be faster than the step. One calculator jumped between all these structures, which is the likely cause of any warning on its trajectory's energy.", "known_errors": ["Against 15 barriers of small molecules on Ru, Rh, Ir and NiAl, derived from measurements (three are those of functionals that match molecular beams, one of them RPBE), the mean absolute error was 0.41 eV (46% of the mean size) in rev-vdW-DF2, 0.50 (55%) in r²SCAN+rVV10, 0.35 (39%) in optB88-vdW and 0.16 (18%) in RPBE. On average rev-vdW-DF2 put the 7 from the gas 0.56 eV (77%) too low, the 5 splittings on the surface 0.29 eV (31%) too low and the 3 recombinations 0.28 eV (22%) too high. In rev-vdW-DF2, 29 differences between them of over 0.2 eV (0.87 on average) were 58% off, and 86% had the right sign. So rev-vdW-DF2 missed our pass mark (0.2 eV and 25%, with differences under 50% off and 85% right in sign). RPBE met it. Trends between faces are barely tested. No measured case had a halogen, a precursor or a large ligand, or was on Mo or a silicide.", "A random 162 steps were searched again on PET-MAD alone, about three times as hard and from another seed. In rev-vdW-DF2 its top was over 0.1 eV lower (about 14% of a typical barrier) in 24, and that much higher in 11. Only 10 of the lower ones were converged saddles that lead to the products, and those were at most 0.5 eV lower.", "As a test of the program alone, VASP made r²SCAN+rVV10 single points on the same structures for 1099 steps of smaller fragments without spin. Its barriers differed from our DFT code's by a mean 0.004 eV (0.6% of their mean size), and by at most 0.03."], "outcome": "The top is a saddle that was converged on DFT's forces, with a negative curvature along its mode. DFT relaxations from its two sides gave the structures before and after it. Those could stop at 0.05 eV/Å, so either may be a shelf and no true minimum.", "top_above_the_reactants_eV": {"rev-vdW-DF2": 0.14, "r²SCAN+rVV10": 0.18, "optB88-vdW": 0.16, "RPBE": 0.16, "range": "0.04 eV, 25% of their mean size (0.04 eV without RPBE)"}, "reaction_energy_eV": {"rev-vdW-DF2": -0.14, "r²SCAN+rVV10": -0.2, "optB88-vdW": -0.11, "RPBE": -0.2, "range": "0.09 eV, 55% of their mean size (0.09 eV without RPBE)", "signs": "agree"}, "rates": {"about": "By transition-state theory, at kT/h over the highest in free energy of the top and the two sides, with no tunnelling, diffusion or count of equivalent paths. Where two fragments meet, a constant is per site, and is to be multiplied by both coverages. The adsorbate's atoms vibrate harmonically on a rigid slab, with imaginary modes and those under 50 cm⁻¹ raised to that, which understates the entropy of what is loosely bound.", "°C": [200, 300, 400], "forward": {"rev-vdW-DF2_zero_point_change_to_the_top_eV": -0.01, "rev-vdW-DF2_prefactor_over_the_top_at_300_°C_per_s": "5.2e+12", "log10_rate_constant_per_s": {"rev-vdW-DF2": [11.3, 11.6, 11.8], "r²SCAN+rVV10": [10.9, 11.2, 11.5], "optB88-vdW": [11.2, 11.5, 11.7], "RPBE": [11.1, 11.4, 11.6], "range": [0.4, 0.4, 0.3], "range_without_RPBE": [0.4, 0.4, 0.3]}}, "backward": {"rev-vdW-DF2_zero_point_change_to_the_top_eV": -0.01, "rev-vdW-DF2_prefactor_over_the_top_at_300_°C_per_s": "4.0e+12", "log10_rate_constant_per_s": {"rev-vdW-DF2": [9.7, 10.2, 10.6], "r²SCAN+rVV10": [8.6, 9.4, 9.9], "optB88-vdW": [9.9, 10.4, 10.7], "RPBE": [8.8, 9.5, 10.0], "range": [1.3, 1.0, 0.8], "range_without_RPBE": [1.3, 1.0, 0.8]}}}, "in_rev-vdW-DF2": {"apart": {"SiBrI*": "Si to 1 Mo and 1 Si; I to 1 Mo", "I*": "I to 1 Mo and 1 Si", "SiBr*": "Si to 2 Mo and 2 Si"}, "along_the_path": {"before": {"eV_against_the_top_on_the_structures_mesh": -0.14, "parting_Si2–I3_Å": 2.64, "bonded": "Si to 1 Mo and 1 Si; I to 1 Mo"}, "top": {"eV_against_the_top_on_the_structures_mesh": 0.0, "parting_Si2–I3_Å": 3.0, "bonded": "Si to 2 Mo and 2 Si; I to 1 Mo"}, "after": {"eV_against_the_top_on_the_structures_mesh": -0.28, "parting_Si2–I3_Å": 3.66, "bonded": "Si to 2 Mo and 2 Si; I to 1 Mo and 1 Si"}}, "at_the_top": {"bonds_to_the_slab_Å": {"Si2–Mo(s)": [2.43, 2.94], "Si2–Si(s)": [2.43, 2.88], "I3–Mo(s)": [2.9]}, "own_bonds_Å": {"Br1–Si2": 2.24, "Si2–I3": 3.0}, "bader_charge_e": -0.39, "bader_charges_e": {"Br1": -0.62, "Si2": 0.58, "I3": -0.35}, "work_function_eV": {"clean": 4.7, "with_it": 4.94}, "d_band_centre_of_the_bonded_atoms_when_clean_eV": -0.28, "largest_move_of_a_slab_atom_Å": 0.15, "wavenumbers_cm-1": "112i 29 38 44 58 104 136 218 473", "structure_Å": "Br1 0.00 0.00 3.48; Si2 -0.89 0.62 1.52; I3 -3.72 1.11 2.38; Mo(s) 0.00 -1.23 -0.59; Mo(s) -0.79 1.88 -0.55; Si(s) -2.40 -0.47 -0.04; Si(s) 1.55 0.92 0.02; Mo(s) -3.98 1.54 -0.47"}}, "run_times": ["a search for a fragment's poses with the learned potential PET-MAD (75 atoms): 332 s on 16 vCPUs (AMD EPYC).", "a search for a step's saddles with the learned potential PET-MAD (75 atoms): 695 s on 16 vCPUs (AMD EPYC).", "rev-vdW-DF2 search for a saddle and its ends in our DFT code, with the learned potential PET-MAD choosing the steps, 2 runs (75 atoms): 419 to 647 s each on 16 vCPUs (AMD EPYC, Intel Xeon).", "rev-vdW-DF2 relaxation of a slab in our DFT code (72 atoms): 31 s on 16 vCPUs (AMD EPYC).", "rev-vdW-DF2 single point on a slab in our DFT code, with a search for lower electronic states, 3 runs (72 to 75 atoms): 19 to 259 s each on 16 vCPUs (AMD EPYC).", "r²SCAN+rVV10 single point on a slab in our DFT code, with a search for lower electronic states, 2 runs (72 to 75 atoms): 95 to 385 s each on 16 vCPUs (AMD EPYC, Intel Xeon).", "optB88-vdW single point on a slab in our DFT code, with a search for lower electronic states, 2 runs (72 to 75 atoms): 30 to 51 s each on 16 vCPUs (AMD EPYC).", "RPBE single point on a slab in our DFT code, with a search for lower electronic states, 2 runs (72 to 75 atoms): 39 s each on 16 vCPUs (AMD EPYC).", "searches for saddles and their ends with a learned potential, and not DFT (75 atoms): 24 s on one shared H100.", "rev-vdW-DF2 force constants of an adsorbate by finite differences in our DFT code (75 atoms): 477 s on 16 vCPUs (Intel Xeon)."]}